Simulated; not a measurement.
{"material": "amorphous Sb₂₅As₅Te₄₅Se₂₅", "nominal_atomic_percent": {"As": 5.0, "Sb": 25.0, "Se": 25.0, "Te": 45.0}, "how_its_cells_were_made": "A learned potential (a NEP) cooled 6 melts of about 100 atoms (starting temperature 1200 K) at 0.7 K/ps, under 0.3 GPa, and another, PET-MAD, annealed them. VASP, in r²SCAN+rVV10 without spin, then relaxed each glass's atoms and volume at 0 K. The melts were cooled under a load, which was chosen to bring six trial glasses near their measured densities. So fast a quench leaves more disorder than a real glass has, and the composition may really crystallise or unmix.", "cell": "Number 1 of 6. One cell's values scatter about the glass's.", "atoms_in_the_cell": {"As": 5, "Sb": 25, "Se": 25, "Te": 45}, "structure": {"method": "A learned potential's quench, last relaxed in r²SCAN+rVV10 by our DFT code.", "cubic_cell_side_angstrom": 14.976, "positions_angstrom": {"As": [[0.49, 8.21, 11.53], [8.73, 0.59, 6.07], [3.19, 5.73, 12.27], [7.25, 13.99, 10.98], [3.16, 11.75, 7.27]], "Sb": [[5.78, 8.62, 9.51], [6.41, 2.09, 3.04], [0.5, 0.89, 8.6], [11.73, 5.8, 8.63], [14.83, 14.26, 11.89], [14.45, 3.54, 6.47], [13.12, 11.3, 13.87], [9.96, 8.26, 13.43], [0.29, 1.99, 14.69], [9.52, 2.47, 0.74], [10.58, 12.58, 7.0], [0.44, 0.73, 4.0], [6.19, 8.97, 13.52], [11.82, 5.63, 0.74], [3.34, 3.91, 5.53], [8.32, 5.07, 5.94], [6.62, 11.65, 6.49], [9.72, 8.61, 6.53], [14.1, 12.59, 5.69], [2.31, 6.61, 8.12], [11.34, 2.63, 10.52], [9.68, 12.99, 14.11], [4.56, 14.09, 14.8], [12.16, 14.24, 2.5], [4.31, 12.21, 11.31]], "Se": [[8.33, 13.43, 5.1], [8.33, 9.73, 14.82], [12.97, 4.8, 13.48], [4.71, 6.24, 9.16], [6.92, 11.65, 11.56], [3.85, 9.35, 11.17], [14.65, 13.09, 3.08], [9.41, 14.9, 1.29], [1.24, 5.98, 10.82], [11.92, 8.17, 0.18], [1.68, 14.01, 10.0], [5.2, 14.75, 12.25], [9.28, 14.63, 12.13], [13.37, 4.1, 9.76], [2.08, 3.99, 7.95], [14.78, 11.64, 11.95], [8.8, 3.0, 3.25], [4.44, 9.72, 7.06], [12.22, 13.75, 14.25], [8.23, 6.87, 7.83], [0.92, 3.59, 4.32], [7.28, 7.62, 11.59], [7.98, 9.42, 4.81], [13.29, 8.15, 10.65], [1.24, 14.55, 6.37]], "Te": [[6.57, 4.2, 12.78], [8.66, 7.5, 2.66], [2.97, 7.76, 0.76], [5.06, 4.58, 2.87], [6.63, 12.9, 1.52], [11.95, 10.59, 4.9], [1.05, 14.27, 14.52], [5.92, 3.78, 7.38], [3.23, 6.73, 5.29], [6.98, 2.01, 14.47], [5.31, 13.5, 8.22], [6.16, 6.87, 4.24], [10.35, 3.57, 7.45], [9.24, 14.86, 8.53], [12.82, 0.17, 9.11], [3.45, 3.12, 11.93], [3.54, 11.61, 13.97], [3.12, 11.09, 3.14], [12.04, 2.99, 4.6], [4.12, 12.87, 5.03], [2.68, 2.8, 1.09], [5.85, 6.67, 0.17], [0.73, 2.57, 11.92], [10.9, 10.8, 12.2], [7.83, 3.8, 10.33], [13.96, 9.34, 8.17], [13.01, 12.07, 8.7], [10.08, 5.09, 11.33], [6.03, 1.4, 5.9], [14.46, 8.53, 2.76], [13.75, 6.22, 6.48], [8.86, 10.76, 8.39], [0.8, 9.54, 0.58], [10.77, 11.74, 2.71], [1.61, 9.65, 9.54], [0.87, 10.34, 5.95], [12.26, 2.34, 13.25], [8.59, 5.78, 0.29], [2.99, 0.5, 2.66], [13.14, 2.51, 2.05], [12.07, 0.18, 5.32], [5.6, 10.4, 2.08], [1.65, 5.69, 14.45], [14.19, 5.85, 2.33], [10.61, 6.4, 4.31]]}}, "density": {"method": "The volume that VASP's r²SCAN+rVV10 gave after the learned potential's quench.", "known_error": "It was about 4% under the measured density in 32 chalcogenide glasses and films.", "g_per_cm3": 5.5}, "thermal_conductivity": {"method": "Calculated by the harmonic theory of Allen and Feldman, in r²SCAN+rVV10 without spin, by our plane-wave PAW DFT code. That relaxed the cell's atoms again at its volume, to 0.003 eV/Å, and found its force constants by perturbation theory, at 300 eV and Γ. They were interpolated to 4×4×4 wavevectors. The long-ranged forces of the Born charges are left out in this cell, and the levels there are smeared by 0.05 eV. A mode's diffusivity sums its couplings to the others by the heat flux, and we gave that sum's delta function a Gaussian's standard deviation of 0.28 meV, which is four spacings of the lower half of the modes. The modes have Bose–Einstein statistics, and the structure is frozen at every temperature. Anharmonicity, the long free paths of sound waves, any electrons' heat and a film's interfaces are left out.", "known_error": "It usually reads low, and it failed its check on changes. For about 35 chalcogenide glasses and films at room temperature, it gave a median of about 0.75 of the measured value, and 0.6 to 1.15 for eight in ten. Most bulk selenides read about 0.7, as did Ge₂Sb₂Te₅, the best-measured film, while one laboratory's films and two Te-rich glasses mostly read high. It followed the changes among bulk Ge–Ga–Se glasses, but among like tellurides it did worse than assuming none. Other temperatures are unchecked, and many such glasses soften or crystallise below 600 K.", "at_300_k_w_per_m_k": 0.15, "along_x_y_and_z_at_300_k_w_per_m_k": [0.16, 0.142, 0.148], "by_temperature_w_per_m_k": {"100 K": 0.14, "150 K": 0.146, "200 K": 0.148, "250 K": 0.149, "300 K": 0.15, "400 K": 0.151, "500 K": 0.151, "600 K": 0.151}, "notes_on_the_results": {"cautions": ["Its response to a field was very uneven, or off by over 10% by the program's estimate, so it was run again without the field."]}}, "run_times": ["r²SCAN+rVV10 relaxation, perturbation theory with a field and Allen–Feldman sums in our DFT code (100 atoms): 3,869 s on 16 vCPUs (AMD EPYC).", "r²SCAN+rVV10 relaxation, perturbation theory and Allen–Feldman sums in our DFT code (100 atoms): 3,024 s on 16 vCPUs (AMD EPYC)."]}